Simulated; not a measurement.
{"formula": "PrAlO3", "space_group": "R-3c", "property": "the electronic and static permittivities, Born charges and optical vibrations at Γ", "method": {"name": "the dielectric response, starting from the crystal as relaxed in revPBE+D3", "program": "our DFT code", "run_in": "revPBE+D3", "as_run": ["Our DFT code calculated the response to a field and the vibrations at Γ by perturbation theory in revPBE+D3, for the relaxed crystal."], "by_quantity": ["birefringence: revPBE+D3, of the electrons alone, at long wavelengths; in size", "refractive index: revPBE+D3, of the electrons alone, at long wavelengths"], "in_general": "Perturbation theory gives the electronic permittivity and, except in most magnets, the Born charges. Where it can't take the ground state's functional, another stands in. Harmonic vibrations give the ions' part. Against measurements, r²SCAN's electronic permittivity was typically 5% off (HSE06's 2%), at worst 31% high or 66% low, and the top frequency 3%. Across 120 crystals, r²SCAN's static permittivity was typically 4% off below 20, and 21% above. Our DFT code gives the electrons' response and force constants. A repeat uses VASP. Our own scripts take slopes where runs give only forces or Berry phases, impose symmetry and sum rules, find the modes, and apply Gonze and Lee's formulas.", "caveats": ["Our PAW files hold the 4f electrons of Pr in the core, as those of a trivalent ion, so its 4f moments and levels are left out unless a method treats that shell by name."]}, "notes": ["Our DFT code calculated the response to a field and the vibrations at Γ by perturbation theory in revPBE+D3, for the relaxed crystal."], "values": {"electronic_permittivity": 4.61, "static_permittivity": 23.9, "refractive_index": 2.147, "birefringence": 0.025, "lowest_optical_vibration_at_Γ_in_cm⁻¹": 55, "highest_vibration_at_Γ_without_the_longitudinal_shift_in_cm⁻¹": 758, "highest_vibration_at_Γ_with_the_longitudinal_shift_in_cm⁻¹": 758}, "structure": {"cell": {"a": 5.363, "c": 12.992}, "sites": [["Pr", "6a", 0, 0, 0.25], ["Al", "6b", 0, 0, 0], ["O", "18e", 0.4546, 0, 0.25]], "relaxed_in": "revPBE+D3", "starting_structure": "a calculated one from the Materials Project"}, "notes_on_the_results": {"notes": ["Electronic permittivity ε∞, with the ions held: 4.65 in the plane of a and b and 4.54 along c, with a mean of 4.61. Well below the gap and above the vibrations, the mean gives a refractive index of 2.147, and the birefringence is 0.025, with the lower index for a field along c.", "Born charges in e, as means over directions: Pr +4.30, Al +2.95, O −2.42.", "Static permittivity, with the ions free and the cell held: 20.9 in the plane of a and b and 29.8 along c, with a mean of 23.9. Of the 19.3 that the ions add to the mean, 7.27 comes from the vibration at 199 cm⁻¹ (kinetic energy 52% O, 32% Pr and 16% Al), 7.00 from that at 156 cm⁻¹ (54% O, 34% Pr and 12% Al) and 3.25 from that at 421 cm⁻¹ (59% Al and 41% O). The polar vibrations' mean frequency, weighted by what each adds and taken over inverse squares, is 197 cm⁻¹.", "Optical vibrations at Γ, without the longitudinal shift, run from 55 to 758 cm⁻¹, and number 27. The lowest one's kinetic energy is 87% O and 13% Pr, and the highest one's 100% O. With the field that a long polar wave brings, the polar vibrations reach 734 cm⁻¹ at most, so the highest frequency is still the 758 of one that isn't polar."]}, "run_times": {"this_calculation": ["Our DFT code, revPBE+D3 DFPT Γ-point phonons, permittivity and Born charges with their ground state (10 atoms, 108 k-points, 144-point k-mesh for the field's response in a reduced basis): 2.6 min on 4 vCPUs (AMD EPYC)."]}}